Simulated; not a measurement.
{"step": "Al(CH3)* → Al* + CH3*", "covered_by": "C*, 15 in the cell, or 11.0 a nm²", "face": "γ-TiAl(110)", "about": "Part of a network of reactions for the thermal atomic layer deposition of TiAl on itself. The slab was cut from the crystal at rev-vdW-DF2's lattice (a = 2.808, c = 4.064 Å), and is 8.4 Å thick, with its lowest 57% of atoms held and Al outermost. Its indices are those of the usual four-atom cell, whose a is √2 times that one. In rev-vdW-DF2 it had the lowest surface energy, by only 1 to 3%, of 8 endings of 5 low-index faces that aren't polar, each in its smallest cell, at chemical potentials midway between those of the film's equilibria with its two neighbouring solids. In rev-vdW-DF2's tests of this slab with Cl, CO and an adatom, a finer k-mesh than the energies' moved an energy of adsorption by up to 0.02 eV (1.3%), a wider cell (where the site was the same) by 0.02 eV (1.4%), and more held layers by 0.09 eV (6.0%), where the percentages are of those energies' mean size. The film is taken to be this form of the crystal, though it may grow in another, or be amorphous. The clean slab has no moment in rev-vdW-DF2, but r²SCAN+rVV10 has a magnetic state that is 5 meV an atom lower, which isn't used.", "method": "Plane-wave PAW DFT in our DFT code. rev-vdW-DF2 made the structures and vibrations, from starts that learned potentials proposed, and r²SCAN+rVV10, optB88-vdW and RPBE are single points on those structures. optB88-vdW is close kin to rev-vdW-DF2, so their agreement shows little. RPBE has no dispersion, so it binds large fragments too weakly, to the slab and to each other. A star marks what is adsorbed. Energies are electronic, with no zero-point energy unless they say so. PET-MAD ran with D3 dispersion. The slab is Al48Ti36, with its lowest 48 atoms held, in a cell of 1.37 nm² by 25 Å, with a dipole correction. Its k-mesh is 2×2 shifted for structures and 3×3 for energies, which are extrapolated from a Gaussian smearing of 0.2 eV. Each energy had a search for lower electronic states. rev-vdW-DF2's also tested for a magnet, and the other methods have spin only where it found one. In a bond or a structure the slab's atoms are marked (s) and the layer's (l), and z is from the slab's highest atom under the layer alone. Atoms count as bonded within 1.22 times the sum of their covalent radii plus 0.1 Å, and hollows of different stacking aren't told apart. Wavenumbers are with the slab held still, so by the reduced mass the stretch of a bond to one of its atoms is too low, by up to about half where that atom is much the lighter. The layer is held still too, so the stretch of a heavy atom's bond to one of its light atoms can be several times too low. The layer's copies are spectators, and whatever the equation names is added to them. Every structure has that same count, which stay whole on the slab but are arranged anew, and its energy is taken against the layer alone, as its own search arranged it, which needn't be the lowest way. What is added can squeeze the spectators into the rest of a small cell, which can cost more than on a wide face at this coverage. Only a metal atom that is added, bare or in a complex, may bond to spectators, and not if one of its ligands is their like. Any other bond to one counts as another species, and so as another step. Whether such a layer would form, or last at a process's temperature, isn't tested here. Each reactant and product is at its lowest found, in a cell of its own with the whole layer.", "the_layer_alone_in_rev-vdW-DF2": {"copies_by_their_bonds": {"C to 3 Al and 2 Ti": 5, "C to 2 Al and 2 Ti": 4, "C to 2 Al and 4 Ti": 3, "C to 4 Al and 1 Ti": 1, "C to 3 Al and 3 Ti": 1, "C to 3 Al and 1 Ti": 1}, "copies_under_a_slab_atom": 8, "it_rebuilds_the_face": "It moves atoms of the slab by up to about 1.7 Å."}, "search": "The learned potential PET-MAD began 18 scans and 40 guesses with the bonds half made, tried tops in 80 further arrangements of the spectators, and refined the lowest. Another search began from a low pose of Al(CH3)* that DFT had relaxed. DFT tried only the lowest few paths, and a lower one may exist. Moves between sites, of the spectators too, are taken to be faster than the step.", "known_errors": ["Against 15 barriers of small molecules on Ru, Rh, Ir and NiAl, derived from measurements (three are those of functionals that match molecular beams, one of them RPBE), the mean absolute error was 0.41 eV (46% of the mean size) in rev-vdW-DF2, 0.50 (55%) in r²SCAN+rVV10, 0.35 (39%) in optB88-vdW and 0.16 (18%) in RPBE. On average rev-vdW-DF2 put the 7 from the gas 0.56 eV (77%) too low, the 5 splittings on the surface 0.29 eV (31%) too low and the 3 recombinations 0.28 eV (22%) too high. In rev-vdW-DF2, 29 differences between them of over 0.2 eV (0.87 on average) were 58% off, and 86% had the right sign. So rev-vdW-DF2 missed our pass mark (0.2 eV and 25%, with differences under 50% off and 85% right in sign). RPBE met it. Trends between faces are barely tested. No measured case had a halogen, a precursor or a large ligand, or was on Mo or a silicide.", "In all 26 whole reactions that were checked against tabulated enthalpies (of metal halides, carbonyls and RuO₄), all four methods put the way from the gaseous precursor to the film too far uphill, by a mean 1.6 to 1.9 eV a molecule (47% to 57% of the mean size). Their spread doesn't show this error, and how it's shared among the steps is unknown.", "That check is of clean faces. Among spectators only two values were checked, water's binding among O on Ru and CO's barrier to burning among O on Rh (with 0.44 of a layer, against the measured 0.5), and the mean absolute error was 0.18 eV (20% of the mean size) in rev-vdW-DF2, 0.33 (37%) in r²SCAN+rVV10, 0.18 (21%) in optB88-vdW and 0.27 (30%) in RPBE. These are too few for a pass.", "A lower arrangement may exist. A fragment that is no step's reactant has seldom had such a start.", "Of 161 random states and tops on covered faces, a search twice as long from another seed found one lower by over 0.1 eV for 29 (18%), by 1.12 eV at most, and only a higher one for 25. It found one for 1 of the 2 that had none.", "In 14 random cases with no spin in the narrower cells, VASP's r²SCAN+rVV10 gave the saddles' heights over their two ends within 0.008 eV of this program's on average (1.0% of their mean size), and 0.04 eV at worst."], "outcome": "The top is a saddle that was converged on DFT's forces, with a negative curvature along its mode. DFT relaxations from its two sides gave the structures before and after it. Those could stop at 0.05 eV/Å, so either may be a shelf and no true minimum.", "top_above_the_reactants_eV": {"covered": {"rev-vdW-DF2": 1.09, "r²SCAN+rVV10": 1.22, "optB88-vdW": 1.09, "RPBE": 1.26, "range": "0.17 eV, 15% of their mean size (0.13 eV without RPBE)"}, "clean": {"rev-vdW-DF2": 1.23, "r²SCAN+rVV10": 1.4, "optB88-vdW": 1.22, "RPBE": 1.28}}, "rise_of_the_top_from_the_clean_face_eV": {"rev-vdW-DF2": -0.71, "r²SCAN+rVV10": -0.82, "optB88-vdW": -0.73, "RPBE": -0.66, "range": "0.16 eV, 22% of their mean size (0.11 eV without RPBE)", "signs": "agree"}, "rates": {"about": "By transition-state theory, at kT/h over the highest in free energy of the top and the two sides, with no tunnelling, diffusion or count of equivalent paths. Where two fragments meet, a constant is per site, and is to be multiplied by both coverages. The adsorbate's atoms vibrate harmonically on a rigid slab, with imaginary modes and those under 50 cm⁻¹ raised to that, which understates the entropy of what is loosely bound. They leave out the layer's own vibrations and the entropy of its arrangements. The products apart have no energy here, so no rise to them is counted.", "°C": [200, 300, 400], "forward": {"rev-vdW-DF2_zero_point_change_to_the_top_eV": -0.03, "rev-vdW-DF2_prefactor_over_the_top_at_300_°C_per_s": "8.6e+11", "log10_rate_constant_per_s": {"rev-vdW-DF2": [0.6, 2.6, 4.0], "r²SCAN+rVV10": [-0.8, 1.4, 3.0], "optB88-vdW": [0.7, 2.6, 4.0], "RPBE": [-1.2, 1.1, 2.7], "range": [1.9, 1.5, 1.3], "range_without_RPBE": [1.5, 1.2, 1.0]}}}, "in_rev-vdW-DF2": {"apart": {"Al(CH3)*": "Al to 4 Al and 2 Ti; Al to a spectator's C", "CH3*": "C to 1 Al"}, "along_the_path": {"before": {"eV_against_the_top_on_the_structures_mesh": -1.06, "parting_Al1–C2_Å": 1.97, "bonded": "Al to 4 Al and 2 Ti; Al to a spectator's C"}, "top": {"eV_against_the_top_on_the_structures_mesh": 0.0, "parting_Al1–C2_Å": 3.35, "bonded": "Al to 3 Al and 2 Ti; C to 1 Al; Al to a spectator's C"}, "after": {"eV_against_the_top_on_the_structures_mesh": -0.09, "parting_Al1–C2_Å": 3.79, "bonded": "Al to 3 Al and 2 Ti; C to 1 Al and 1 Ti; Al to a spectator's C"}}, "at_the_top": {"bonds_to_the_slab_Å": {"Al1–Al(s)": [2.69, 2.79, 2.86], "Al1–Ti(s)": [2.9, 3.01], "C2–Al(s)": [2.06]}, "own_bonds_Å": {"C2–H3": 1.11, "C2–H4": 1.1, "C2–H5": 1.1}, "bader_charge_e": "not given, as its basins were doubtful", "work_function_eV": {"the_layer_alone": 4.2, "with_it": 4.05}, "wavenumbers_cm-1": "40 128 152 217 226 268 409 555 608 1179 1359 1384 2864 2936 2960", "to_the_nearest_spectators_Å": ["Al1–C(l) 2.05", "Al1–C(l) 3.33", "Al1–C(l) 3.68"], "structure_Å": "Al1 0.00 0.00 0.60; C2 2.71 -1.87 1.24; H3 3.65 -2.40 1.00; H4 2.95 -0.79 1.32; H5 2.41 -2.19 2.25; Ti(s) 0.04 -0.77 -2.31; Ti(s) -0.58 2.00 -1.42; Al(s) -1.61 -2.21 -0.25; Al(s) 1.11 -2.50 0.10; Al(s) -2.55 0.35 -0.17; C(l) 1.12 0.67 -0.98; C(l) -1.87 0.54 -2.11; C(l) 1.72 -2.10 -1.89"}}, "doubts": ["Some of these results are doubtful; see the notes after them."], "notes_on_the_results": {"doubts": ["Al(CH3)*, with the layer, moves an atom of the slab by about 2.17 Å, so it doesn't simply lie on the face as that was cut.", "CH3*, with the layer, moves an atom of the slab by about 2.16 Å, so it doesn't simply lie on the face as that was cut.", "On a rigid slab the saddle has no imaginary mode, so its lowest one is left out of the rates.", "The top, with the layer, moves an atom of the slab by about 2.14 Å, so it doesn't simply lie on the face as that was cut.", "The top is taken against the reactant's rearranged layer too.", "The clean face's top has a moment, but r²SCAN+rVV10 would make the whole slab a magnet. So that method ran without spin, and its energy includes rev-vdW-DF2's change with spin, of -0.00 eV.", "The clean face's top has a moment in RPBE that differs from rev-vdW-DF2's by over 2 μB, so that energy may include the slab's own magnetism."]}, "run_times": ["a search for a fragment's layers with the learned potential PET-MAD (102 atoms): 3,092 s on 16 vCPUs (AMD EPYC).", "anneals by molecular dynamics, and relaxations with a learned potential, and not DFT (99 atoms): 102 s on one shared H100.", "relaxations with a learned potential, and not DFT (99 atoms): 2 s on one shared H100.", "rev-vdW-DF2 relaxation of a slab in our DFT code, 5 runs (99 atoms): 84 to 137 s each on 16 vCPUs (AMD EPYC, Intel Xeon).", "rev-vdW-DF2 single point on a slab in our DFT code, with a search for lower electronic states, 6 runs (99 to 104 atoms): 38 to 1,104 s each on 16 vCPUs (AMD EPYC, Intel Xeon).", "a search for a fragment's poses with the learned potential PET-MAD (89 atoms): 190 s on 16 vCPUs (Intel Xeon).", "a search for a step's saddles with the learned potential PET-MAD, 3 runs (89 to 104 atoms): 941 to 1,985 s each on 16 vCPUs (AMD EPYC, Intel Xeon).", "a search for a fragment's poses among spectators with the learned potential PET-MAD (104 atoms): 859 s on 16 vCPUs (Intel Xeon).", "rev-vdW-DF2 search for a saddle and its ends in our DFT code, with the learned potential PET-MAD choosing the steps, 2 runs (104 atoms): 501 to 711 s each on 16 vCPUs (AMD EPYC).", "r²SCAN+rVV10 single point on a slab in our DFT code, with a search for lower electronic states, 3 runs (99 to 104 atoms): 127 to 285 s each on 16 vCPUs (AMD EPYC).", "optB88-vdW single point on a slab in our DFT code, with a search for lower electronic states, 3 runs (99 to 104 atoms): 87 to 216 s each on 16 vCPUs (Intel Xeon).", "RPBE single point on a slab in our DFT code, with a search for lower electronic states, 3 runs (99 to 104 atoms): 43 to 83 s each on 16 vCPUs (AMD EPYC, Intel Xeon).", "rev-vdW-DF2 force constants of an adsorbate by finite differences in our DFT code (104 atoms): 621 s on 16 vCPUs (AMD EPYC)."]}